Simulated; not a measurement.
{"property": "binding energies and charge levels of a defect pair", "host": "cubic BN", "formula": "BN", "space_group": "F-43m", "defect": "Be on a site of B next to a vacancy of B", "symbol": "Be_B–v_B", "method": "The defects' values and the gaps are calculated by DFT, and not measured. The main ones are the hybrid HSE06's, with PBE0's and r²SCAN's beside them where those were obtained. The program is the DFT code, a plane-wave PAW code, at 420 eV, with one mean-value k-point in each supercell. In every functional the cell is held at r²SCAN's lattice, and the host's sites and the distances between them are r²SCAN's. At each charge r²SCAN relaxed many starts in the small cell (sites, bonds made or broken, spins and random moves), and the best of those in the main cell. HSE06 then relaxed the best few at the charges that might be stable, with further starts where a carrier might settle on one atom. PBE0, whose gap is wider, relaxed HSE06's lowest states again. Charged cells have Kumagai and Oba's correction (Phys. Rev. B 89, 195205), by our own code, with the static permittivity. Band edges are the perfect crystal's in the same functional, a hybrid's from a coarse mesh plus r²SCAN's change to a fine one, and they aren't shifted to the measured gap. As a check of the size, r²SCAN's lowest structures were relaxed again in the large cell. There is no spin–orbit coupling, dispersion term or vibrational energy. Each run's spin is collinear and fixed. Open shells with no net spin were tried only on dangling bonds in a covalent crystal, or where some moments had turned over by themselves. Holes on separate anions were mostly tried only with parallel spins, so their net spin is undecided.", "known_error": "Against 60 measured levels of pairs, most of them in Si and none a deep one in an oxide, this method's HSE06 missed by 0.09 eV on average and by at most 0.42, so close levels or spins may be in the wrong order, and 14 of the 60 came out metastable or at or beyond a band's edge. Against 18 measured binding energies HSE06 missed by 0.21 eV on average and by at most 0.74, nearly always binding too strongly. Other functionals' values weren't checked against measurements. Levels in wide-gap oxides and nitrides are probably less sure, since they move with the share of exact exchange. The large cell moved about 95% of r²SCAN's levels and bindings by 0.09 eV or less, though it tends to move a layered host's further. Searching 61 defects again, with three times the random moves, found a lower state in HSE06 for 5 of them, by 0.2 to 0.5 eV, and at 7 of 183 stable charges.", "definitions": "The two parts are nearest neighbours of their kinds of site, and an interstitial lies beside its partner or on an atom beside it. A binding energy is the separate parts' energy less the pair's, so it's positive where they attract. At a fixed charge the parts share it in the cheapest way that their counted states allow, which may leave a hole (h⁺) or an electron (e⁻) to the crystal. At a given Fermi level each has its own stable charge, and electrons come and go at that level. A neutral defect is the lowest of its neutral state and its charged ones with their carriers given to the crystal, at the band's edge or self-trapped. Each charge has the lowest sites, shape and spin that were found for it, so a level may join states on unlike sites. Levels are thermodynamic. Stable charges, structures and unlabelled values are HSE06's. A level at or just beyond an edge is of a localised state, and may lie inside the real gap, above all where HSE06's is too narrow. Another functional's values are for the same charges, from its own valence band, and may lie outside its own gap. They're left out where no such state was obtained in it, or its lowest isn't counted. A state isn't counted if a carrier has over 30% of its weight spread on the far half of the atoms, so shallow, hydrogen-like levels are missing, and such a donor or acceptor shows as charged across the gap. Nor is one in which the host breaks down at an extreme charge, by joining its anions with more holes than the parts bring or by further atoms leaving their sites, though most that have a milder charge's shape do count, as do most pairs with v_O at +2. Such states weren't searched in full. A state's energy is its cell's less the perfect cell's, with its electrons exchanged at the valence band's top and no reservoir for its atoms. Its nearest atoms are in Å from its middle. An atom's moment is the spin in its share of the cell, which can be a neighbour's dangling bond's. A small v is a vacancy.", "notes_with_values_in_HSE06_unless_they_name_another_method": ["Some of these results are doubtful; see the notes after them."], "band_gap_eV": {"HSE06": 5.79, "PBE0": 6.56, "r2SCAN": 5.0}, "binding_energies": {"at_fixed_charge": [{"reaction": "Be_B(-1) + v_B(+1) → Be_B–v_B(0)", "binding_eV": {"HSE06": 0.64, "PBE0": 0.64, "r2SCAN": 0.65, "r2SCAN_in_the_large_cell": 0.62}}, {"reaction": "Be_B(-1) + v_B(0) → Be_B–v_B(-1)", "binding_eV": {"HSE06": -0.09, "PBE0": -0.09, "r2SCAN": -0.1, "r2SCAN_in_the_large_cell": -0.1}}, {"reaction": "Be_B(-1) + v_B(-1) → Be_B–v_B(-2)", "binding_eV": {"HSE06": -0.58, "PBE0": -0.56, "r2SCAN": -0.6, "r2SCAN_in_the_large_cell": -0.6}}, {"reaction": "Be_B(-1) + v_B(-2) → Be_B–v_B(-3)", "binding_eV": {"HSE06": -1.08, "PBE0": -1.08, "r2SCAN": -1.12, "r2SCAN_in_the_large_cell": -1.16}}, {"reaction": "Be_B(-1) + v_B(-3) → Be_B–v_B(-4)", "binding_eV": {"HSE06": -2.32, "PBE0": -2.32, "r2SCAN": -2.28, "r2SCAN_in_the_large_cell": -2.31}}], "by_fermi_level_in_HSE06": [{"fermi_level": "the valence band's top", "reaction": "Be_B(-1) + v_B(+1) → Be_B–v_B(0)", "binding_eV": {"HSE06": 0.64}}, {"fermi_level": "mid-gap", "reaction": "Be_B(-1) + v_B(-2) → Be_B–v_B(-2) + e⁻", "binding_eV": {"HSE06": -0.61}}, {"fermi_level": "the conduction band's bottom", "reaction": "Be_B(-1) + v_B(-3) → Be_B–v_B(-4)", "binding_eV": {"HSE06": -2.32}}], "between_neutral_defects_in_HSE06": {"binding_eV": {"HSE06": 0.89}, "with_their_carriers_in_the_crystal": ["Be_B(-1)"]}, "further_apart_in_r2SCAN": {"charge": -4, "about": "Some pairings beyond nearest neighbours, on the nearest pair's kinds of site, each relaxed once at its spin, with no search. A negative energy means that it's bound more strongly.", "pairings": [{"sites_apart_Å": 3.61, "energy_above_the_nearest_pair_eV": {"r2SCAN": -0.73}}]}}, "stable_charges_in_HSE06": [0, -1, -2, -3, -4], "charge_transition_levels": [{"transition": "(0/-1)", "above_valence_band_eV": {"HSE06": 0.98, "PBE0": 1.35, "r2SCAN": 0.54, "r2SCAN_in_the_large_cell": 0.52}, "below_conduction_band_in_HSE06_eV": 4.81}, {"transition": "(-1/-2)", "above_valence_band_eV": {"HSE06": 2.73, "PBE0": 3.09, "r2SCAN": 2.16, "r2SCAN_in_the_large_cell": 2.18}, "below_conduction_band_in_HSE06_eV": 3.07}, {"transition": "(-2/-3)", "above_valence_band_eV": {"HSE06": 3.37, "PBE0": 3.74, "r2SCAN": 2.87, "r2SCAN_in_the_large_cell": 2.9}, "below_conduction_band_in_HSE06_eV": 2.43}, {"transition": "(-3/-4)", "above_valence_band_eV": {"HSE06": 4.75, "PBE0": 5.12, "r2SCAN": 4.17, "r2SCAN_in_the_large_cell": 4.17}, "below_conduction_band_in_HSE06_eV": 1.05}], "parts_alone": {"Be_B": {"stable_charges_in_HSE06": [-1], "charge_transition_levels": []}, "v_B": {"stable_charges_in_HSE06": [1, 0, -1, -2, -3], "charge_transition_levels": [{"transition": "(+1/0)", "above_valence_band_eV": {"HSE06": 0.26, "PBE0": 0.63, "r2SCAN": -0.21, "r2SCAN_in_the_large_cell": -0.21}, "below_conduction_band_in_HSE06_eV": 5.54}, {"transition": "(0/-1)", "above_valence_band_eV": {"HSE06": 2.24, "PBE0": 2.62, "r2SCAN": 1.66, "r2SCAN_in_the_large_cell": 1.68}, "below_conduction_band_in_HSE06_eV": 3.55}, {"transition": "(-1/-2)", "above_valence_band_eV": {"HSE06": 2.86, "PBE0": 3.23, "r2SCAN": 2.35, "r2SCAN_in_the_large_cell": 2.34}, "below_conduction_band_in_HSE06_eV": 2.93}, {"transition": "(-2/-3)", "above_valence_band_eV": {"HSE06": 3.51, "PBE0": 3.88, "r2SCAN": 3.01, "r2SCAN_in_the_large_cell": 3.02}, "below_conduction_band_in_HSE06_eV": 2.29}]}}, "states": [{"method": "HSE06", "charge": 2, "stable_for_fermi_levels_eV": null, "net_spin_μB": 0, "structure": "One Be lies on a 4-fold site of B, with 4 N at 1.62 to 1.71 Å. A 4-fold site of B is empty, 2.52 Å from the Be.", "energy_eV": {"HSE06": 231.666}, "of_which_Kumagai_Oba_correction_eV": 0.551}, {"method": "HSE06", "charge": 1, "stable_for_fermi_levels_eV": null, "net_spin_μB": 1, "structure": "One Be lies on a 4-fold site of B, with 4 N at 1.62 to 1.74 Å. A 4-fold site of B is empty, 2.50 Å from the Be. Its largest moments, in μB, are 0.73 on N, 0.69 on N, -0.62 on N, 0.61 on N and -0.11 on N. With opposed moments it may be a broken-symmetry stand-in, in which case the true spin state and the gaps to other spins may differ.", "energy_eV": {"HSE06": 230.353}, "of_which_Kumagai_Oba_correction_eV": 0.078}, {"method": "HSE06", "charge": 0, "stable_for_fermi_levels_eV": [0.0, 0.98], "net_spin_μB": 2, "structure": "One Be lies on a 4-fold site of B, with 4 N at 1.63 to 1.68 Å. A 4-fold site of B is empty, 2.54 Å from the Be. Its largest moments, in μB, are 0.73 on N, 0.72 on N, 0.68 on N and -0.57 on N. With opposed moments it may be a broken-symmetry stand-in, in which case the true spin state and the gaps to other spins may differ.", "energy_eV": {"HSE06": 230.22}, "of_which_Kumagai_Oba_correction_eV": 0, "nearest_atoms": ["Be -0.90 0.90 0.02", "N 0.05 1.87 0.94", "N -1.87 -0.05 0.94", "N -0.04 0.04 -1.07", "N -1.85 1.85 -0.98", "N 1.89 -1.89 -1.04", "N 1.90 0.13 0.99", "N -0.13 -1.90 0.99"], "next_state_found": {"method": "HSE06", "higher_by_eV": {"HSE06": 0.06}, "net_spin_μB": 2, "structure": "One Be lies on a 4-fold site of B, with 4 N at 1.63 to 1.68 Å. A 4-fold site of B is empty, 2.54 Å from the Be. Its largest moments, in μB, are 0.73 on N, 0.73 on N, 0.70 on N and -0.58 on N. With opposed moments it may be a broken-symmetry stand-in, in which case the true spin state and the gaps to other spins may differ."}}, {"method": "HSE06", "charge": -1, "stable_for_fermi_levels_eV": [0.98, 2.73], "net_spin_μB": 3, "structure": "One Be lies on a 4-fold site of B, with 4 N at 1.62 to 1.67 Å. A 4-fold site of B is empty, 2.54 Å from the Be. Its largest moments, in μB, are 0.69 on N, 0.61 on N, 0.61 on N and 0.53 on N.", "energy_eV": {"HSE06": 231.203}, "of_which_Kumagai_Oba_correction_eV": 0.358, "nearest_atoms": ["Be 0.90 0.01 -0.90", "N 0.04 -1.06 -0.04", "N 1.86 0.95 0.05", "N -0.05 0.95 -1.86", "N 1.86 -0.97 -1.86", "N -1.87 -0.99 1.87", "N 0.09 0.98 1.88", "N -1.88 0.98 -0.09"], "next_state_found": {"method": "HSE06", "higher_by_eV": {"HSE06": 0.18}, "net_spin_μB": 1, "structure": "One Be lies on a 4-fold site of B, with 4 N at 1.62 to 1.67 Å. A 4-fold site of B is empty, 2.55 Å from the Be. Its largest moments, in μB, are -0.75 on N, 0.56 on N, 0.56 on N and 0.44 on N. With opposed moments it may be a broken-symmetry stand-in, in which case the true spin state and the gaps to other spins may differ."}}, {"method": "HSE06", "charge": -2, "stable_for_fermi_levels_eV": [2.73, 3.37], "net_spin_μB": 2, "structure": "One Be lies on a 4-fold site of B, with 4 N at 1.62 to 1.68 Å. A 4-fold site of B is empty, 2.53 Å from the Be. Its largest moments, in μB, are 0.71 on N, 0.66 on N, 0.17 on N and 0.10 on N.", "energy_eV": {"HSE06": 233.93}, "of_which_Kumagai_Oba_correction_eV": 1.196, "nearest_atoms": ["Be 0.89 -0.01 0.90", "N 0.06 1.08 0.04", "N -0.05 -0.95 1.87", "N 1.87 -0.94 -0.05", "N -1.83 1.00 -1.87", "N 1.86 0.97 1.86", "N -1.84 -0.97 0.08", "N 0.11 -0.98 -1.89"]}, {"method": "HSE06", "charge": -3, "stable_for_fermi_levels_eV": [3.37, 4.75], "net_spin_μB": 1, "structure": "One Be lies on a 4-fold site of B, with 4 N at 1.61 to 1.70 Å. A 4-fold site of B is empty, 2.51 Å from the Be. Its largest moments, in μB, are 0.72 on N.", "energy_eV": {"HSE06": 237.299}, "of_which_Kumagai_Oba_correction_eV": 2.517, "nearest_atoms": ["Be 0.89 -0.02 0.89", "N 0.06 1.09 0.06", "N 1.87 -0.94 -0.04", "N -0.04 -0.94 1.87", "N -1.85 1.02 -1.85", "N 1.86 0.97 1.87", "N 0.11 -0.96 -1.86", "N -1.86 -0.96 0.11"]}, {"method": "HSE06", "charge": -4, "stable_for_fermi_levels_eV": [4.75, 5.79], "net_spin_μB": 0, "structure": "One Be lies on a 4-fold site of B, with 4 N at 1.56 to 1.71 Å. A 4-fold site of B is empty, 2.48 Å from the Be.", "energy_eV": {"HSE06": 242.046}, "of_which_Kumagai_Oba_correction_eV": 4.379, "nearest_atoms": ["Be -0.88 0.88 -0.01", "N -0.05 0.05 -1.04", "N 0.03 1.88 0.97", "N -1.88 -0.03 0.97", "N -1.89 1.89 -0.95", "N -0.11 -1.86 1.00", "N 1.86 0.11 1.00", "N 1.87 -1.87 -0.98"]}], "search": {"charges_tried": [-6, -5, -4, -3, -2, -1, 0, 1, 2], "r2SCAN_relaxations_in_the_small_cell": 387, "r2SCAN_relaxations_in_the_main_cell": 29, "HSE06_relaxations": 22}, "host_crystal": {"lattice": "relaxed in r²SCAN", "primitive_cell_Å": ["1.8048 -1.8048 0.0000", "-1.8048 0.0000 -1.8048", "1.8048 1.8048 0.0000"], "atoms_Å": ["B 0.0000 0.0000 0.0000", "N 0.9024 -0.9024 -0.9024"], "static_permittivity_in_r2SCAN_xx_yy_zz": [6.9, 6.9, 6.9], "supercells": {"small": {"atoms": 96, "nearest_image_Å": 8.8}, "main": {"atoms": 216, "nearest_image_Å": 10.8, "matrix": [[-3, 0, 3], [-3, 0, -3], [-3, -6, -3]], "k_point": [0.23, -0.23, -0.25]}, "large": {"atoms": 512, "nearest_image_Å": 14.4}}}, "notes_on_the_results": {"notes_with_values_in_HSE06_unless_they_name_another_method": ["Be_B–v_B(0) has another spin within 0.1 eV, so its spin is undecided.", "Be_B–v_B(-3) has a charge correction of 2.5 eV, so its energy is less sure.", "Be_B–v_B(-4) has a charge correction of 4.4 eV, so its energy is less sure.", "In r²SCAN, at some Fermi levels, the atoms of Be_B–v_B are lower as another defect of charge +2, which isn't counted. There: One N lies on a 4-fold site of B, with 3 N at 1.51 Å. One Be lies on a 4-fold site of B, with 3 N at 1.58 to 1.59 Å. A 4-fold site of N is empty, 1.59 Å from the N and 1.77 Å from the Be. Those two atoms are 2.74 Å apart.", "Be_B(+1) has a state whose carrier is too diffuse for this cell (37% of it is on the far half of the atoms), which isn't counted. As the cell gives it, it would be stable by up to 0.19 eV, so a level near that band may be missing.", "Be_B(0) has a state whose carrier is too diffuse for this cell (32% of it is on the far half of the atoms), which isn't counted. As the cell gives it, it would be stable by up to 0.30 eV, so a level near that band may be missing.", "v_B(+1) has another spin within 0.1 eV, so its spin is undecided.", "v_B(-3) has a charge correction of 2.6 eV, so its energy is less sure."]}, "run_times": ["search of many r²SCAN relaxations, four at a time, in the small cell, 14 runs (95 to 96 atoms): 239 to 844 s each on 16 vCPUs (AMD EPYC).", "r²SCAN relaxation, in the main cell, 31 runs: 24 to 174 s each on 8 vCPUs (AMD EPYC, Intel Xeon).", "HSE06 band edges, in the primitive cell (2 atoms): 5 s on 32 vCPUs (AMD EPYC).", "r²SCAN band edges, in the primitive cell, 2 runs (2 atoms): 6 to 28 s each on 32 vCPUs (AMD EPYC).", "HSE06 relaxation, in the main cell, 23 runs: 4 to 17 s each on one H100.", "r²SCAN relaxation, in the large cell, 7 runs: 4 to 10 s each on one H100.", "PBE0 relaxation, in the main cell, 7 runs: 4 to 12 s each on one H100.", "PBE0 band edges, in the primitive cell (2 atoms): 5 s on 32 vCPUs (AMD EPYC)."]}